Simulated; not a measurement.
{"formula": "Ta2Nb5Co6", "space_group": "R-3m", "property": "Bader charges", "method": {"name": "r²SCAN, with Bader's analysis of the density", "program": "our DFT code", "known_error": "In our tests on over 100 crystals, our DFT code's and VASP's mean charges of an element differed by 0.01 e in the median, and by about 0.3 e at most, in perchlorates, where our DFT code's match a calculation with all the electrons."}, "notes": ["Sites are numbered by element in the order of the structure's list, and are given only where an element's atoms differ by 0.05 e or more.", "A range is over the atoms of one site, which the magnetic order or its distortion makes unlike.", "A Bader charge is not an oxidation state: in a salt it's usually smaller, and in an alloy it also counts how the atoms share the space.", "Our own script averages the atoms' charges, and gives any maximum of the density on a bond between two like atoms of a non-metal or metalloid to those atoms.", "Electrons between the atoms, as in an electride, count as an atom's unless the density has a maximum there.", "The values leave out spin–orbit coupling.", "The remaining notes are on the crystal's structure and ground state.", "r²SCAN puts the magnetic metals Cr, Fe and Co too low in energy beside many of their compounds, so one that has been made can seem unstable, most of all where that element is among its competing phases.", "r²SCAN can give a metal moments that are too large, or that the real one lacks, and can choose the wrong order."], "caution": "The crystal's structure or ground state is in some doubt; see the notes after the results.", "structure": {"cell": {"a": 4.966, "c": 26.127}, "sites": [["Ta", "6c", 0, 0, 0.1655], ["Nb", "3a", 0, 0, 0], ["Nb", "6c", 0, 0, 0.3462], ["Nb", "6c", 0, 0, 0.4508], ["Co", "18h", 0.1627, 0.8373, 0.7457]], "relaxed_in": "r²SCAN", "starting_structure": "a calculated one from the Open Quantum Materials Database"}, "values": {"mean_charges_e": {"Ta": 0.68, "Nb": 0.64, "Co": -0.76}, "charges_of_unlike_sites_e": {"Nb1": 0.47, "Nb2": 0.68, "Nb3": 0.69, "Co": {"from": -0.8, "to": -0.74}}, "mean_basin_volumes_Å3": {"Ta": 15.7, "Nb": 14.8, "Co": 13.4}}, "ground_state": {"method": "r²SCAN", "program": "our DFT code", "energy_above_hull_meV_per_atom": 39, "magnetic_order": "antiferromagnetic", "kind_of_order_is_decided_in_this_method": false}, "notes_on_the_results": {"notes": ["The remaining notes are on the crystal's structure and ground state.", "The magnetic order is undecided, since the lowest states are too close to rank with confidence.", "In its magnetic order, a distortion strains the crystal by up to 1.5% and shifts atoms by up to 0.01 Å, which is averaged out in the structure that is given."]}, "run_times": {"this_property": ["Our DFT code, r²SCAN single point with Bader charges (13 atoms, 500 k-points, spin-polarised): 5.2 min on 16 vCPUs (Intel Xeon)."]}}